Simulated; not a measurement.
{"formula": "Mg6Ag2Al", "space_group": "Immm", "property": "Bader charges", "method": {"name": "r²SCAN, with Bader's analysis of the density", "program": "our DFT code", "known_error": "In our tests on over 100 crystals, our DFT code's and VASP's mean charges of an element differed by 0.01 e in the median, and by about 0.3 e at most, in perchlorates, where our DFT code's match a calculation with all the electrons."}, "notes": ["Sites are numbered by element in the order of the structure's list, and are given only where an element's atoms differ by 0.05 e or more.", "A Bader charge is not an oxidation state: in a salt it's usually smaller, and in an alloy it also counts how the atoms share the space.", "Our own script averages the atoms' charges, and gives any maximum of the density on a bond between two like atoms of a non-metal or metalloid to those atoms.", "Electrons between the atoms, as in an electride, count as an atom's unless the density has a maximum there."], "values": {"mean_charges_e": {"Mg": 1.36, "Ag": -2.76, "Al": -2.64}, "charges_of_unlike_sites_e": {"Mg1": 1.32, "Mg2": 1.35, "Mg3": 1.41, "Al1": -1.16, "Al2": -4.12}, "mean_basin_volumes_Å3": {"Mg": 9.1, "Ag": 41.9, "Al": 47.8}}, "structure": {"cell": {"a": 8.361, "b": 8.984, "c": 9.912}, "sites": [["Mg", "8l", 0, 0.2083, 0.1632], ["Mg", "8m", 0.3095, 0, 0.2509], ["Mg", "8n", 0.3119, 0.2898, 0], ["Ag", "4e", 0.1754, 0, 0], ["Ag", "4i", 0, 0, 0.3602], ["Al", "2b", 0, 0.5, 0.5], ["Al", "2d", 0.5, 0, 0.5]], "relaxed_in": "r²SCAN", "starting_structure": "a calculated one from the Alexandria database"}, "ground_state": {"method": "r²SCAN", "program": "our DFT code", "energy_above_hull_meV_per_atom": 53, "magnetic_order": "none"}, "run_times": {"this_property": ["Our DFT code, r²SCAN single point with Bader charges (18 atoms, 256 k-points): 25 s on 16 vCPUs (Intel Xeon)."]}}